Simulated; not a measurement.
{"fragment": "SiClF2", "formula": "SiClF2", "face": "C54-TiSi₂(111)", "about": "Part of a network of reactions for the thermal atomic layer deposition of TiSi2 on itself. The slab was cut from the crystal at rev-vdW-DF2's lattice (a = 4.805, b = 8.267, c = 8.541 Å), and is 6.9 Å thick, with its lowest 42% of atoms held and Si outermost. In rev-vdW-DF2 it had the lowest surface energy of 26 endings of 9 low-index faces that aren't polar, each in its smallest cell, at chemical potentials midway between those of the film's equilibria with its two neighbouring solids. In rev-vdW-DF2's tests of this slab with Cl, CO and an adatom, a finer k-mesh than the energies' moved an energy of adsorption by up to 0.01 eV (1.1%), a wider cell (where the site was the same) by 0.006 eV (0.5%), and more held layers by 0.04 eV (3.5%), where the percentages are of those energies' mean size. The film is taken to be this form of the crystal, though it may grow in another, or be amorphous.", "method": "Plane-wave PAW DFT. rev-vdW-DF2 made the structures and vibrations, from starts that learned potentials proposed, and r²SCAN+rVV10, optB88-vdW and RPBE are single points on those structures. optB88-vdW is close kin to rev-vdW-DF2, so their agreement shows little, and RPBE has no dispersion, so it binds large fragments too weakly. A star marks what is adsorbed. Each fragment is alone in its cell on a clean face, where a film that grows is crowded and rough. Energies are electronic, with no zero-point energy unless they say so. The slab is Ti24Si48, with its lowest 30 atoms held, in a cell of 1.36 nm² by 22.5 Å, with a dipole correction. Its k-mesh is 2×2 shifted for structures and 3×3 for energies, which are extrapolated from a Gaussian smearing of 0.2 eV. Each energy had a search for lower electronic states. rev-vdW-DF2's also tested for a magnet, and the other methods have spin only where it found one. Free molecules and solids were relaxed in rev-vdW-DF2 too, in cells and meshes of their own, and each method has one cutoff for them and the slab. Atoms count as bonded within 1.22 times the sum of their covalent radii plus 0.1 Å, and hollows of different stacking aren't told apart. Wavenumbers are with the slab held still, so by the reduced mass the stretch of a bond to one of its atoms is too low, by up to about half where that atom is much the lighter.", "search": "The learned potential PET-MAD relaxed 112 starts, which were made by docking it at random sites. It then tried 64 changes to the lowest. Another learned potential relaxed 144 more starts. DFT relaxed 5 of the proposed structures.", "known_errors": ["Against 9 binding energies of H, O and small molecules on Ru, Rh and Ir, derived from measurements, the mean absolute error was 0.33 eV (29% of the mean size) in rev-vdW-DF2, 0.49 (43%) in r²SCAN+rVV10, 0.33 (29%) in optB88-vdW and 0.29 (25%) in RPBE. In rev-vdW-DF2, all of them were too strong. RPBE's error is mostly that of NH₃ and two alkanes, which it binds too weakly or not at all. In rev-vdW-DF2, 7 differences between them of over 0.2 eV (0.61 on average) were 25% off, and 100% had the right sign. So rev-vdW-DF2 missed our pass mark (0.2 eV and 25%, with differences under 50% off and 85% right in sign). Trends between faces are barely tested. No measured case had a halogen, a precursor or a large ligand, or was on Mo or a compound.", "A random 75 early fragments were searched again, about three times as hard and from another seed. In rev-vdW-DF2 that found a state over 0.1 eV lower (3% of a mean formation energy) in 6 of them, by at most 0.8 eV. The larger ones among them had had about 50 to 65 starts on PET-MAD, where later ones have 112."], "first_starts_that_became_something_else_on_PET-MAD": {"SiF2* + Cl*": 3, "SiCl* + 2 F*": 1}, "formation_energy_eV": {"reaction": "2 HF(g) + SiH4(g) + HCl(g) → SiClF2* + 3.5 H2(g)", "rev-vdW-DF2": -3.98, "r²SCAN+rVV10": -4.14, "optB88-vdW": -4.12, "RPBE": -3.01, "range": "1.13 eV, 30% of their mean size (0.16 eV without RPBE)", "signs": "agree"}, "in_rev-vdW-DF2": {"bonded": "Si to 1 Si and 1 Ti", "bonds_to_the_slab_Å": {"Si2–Ti(s)": [2.62], "Si2–Si(s)": [2.9]}, "own_bonds_Å": {"F1–Si2": 1.62, "Si2–F3": 1.63, "Si2–Cl4": 2.12}, "bader_charge_e": -0.49, "bader_charges_e": {"F1": -0.86, "Si2": 1.99, "F3": -0.87, "Cl4": -0.74}, "work_function_eV": {"clean": 4.68, "with_it": 5.35}, "d_band_centre_of_the_bonded_atoms_when_clean_eV": 1.13, "largest_move_of_a_slab_atom_Å": 0.06, "wavenumbers_cm-1": "34 46 51 109 141 155 215 261 350 453 763 810", "poses_and_their_eV_above_it_on_the_structures_mesh": [["Si to 1 Si and 1 Ti", 0.0], ["Si to 1 Si and 1 Ti", 0.02], ["Si to 1 Si", 0.31]], "structure_Å": "F1 0.00 0.00 2.48; Si2 1.07 -0.85 1.60; F3 2.48 -0.35 2.23; Cl4 0.92 -2.79 2.45; Ti(s) 0.61 -0.43 -0.95; Si(s) 2.53 -1.95 -0.66"}, "run_times": ["a search for a fragment's poses with the learned potential PET-MAD (76 atoms): 406 s on 16 vCPUs (AMD EPYC).", "relaxations with a learned potential, and not DFT (76 atoms): 17 s on one shared H100.", "rev-vdW-DF2 relaxation of a slab, 6 runs (72 to 76 atoms): 25 to 203 s each on 16 vCPUs (AMD EPYC).", "rev-vdW-DF2 single point on a slab, with a search for lower electronic states, 3 runs (72 to 76 atoms): 15 to 294 s each on 16 vCPUs (AMD EPYC).", "r²SCAN+rVV10 single point on a slab, with a search for lower electronic states, 2 runs (72 to 76 atoms): 68 to 137 s each on 16 vCPUs (AMD EPYC).", "optB88-vdW single point on a slab, with a search for lower electronic states, 2 runs (72 to 76 atoms): 23 to 47 s each on 16 vCPUs (AMD EPYC).", "RPBE single point on a slab, with a search for lower electronic states, 2 runs (72 to 76 atoms): 31 to 36 s each on 16 vCPUs (AMD EPYC).", "rev-vdW-DF2 force constants of an adsorbate by finite differences in the DFT code (76 atoms): 404 s on 16 vCPUs (AMD EPYC)."]}